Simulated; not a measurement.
{"formula": "C38H30N2O2", "space_group": "P-1", "property": "effective masses", "method": {"name": "r²SCAN+rVV10 without spin–orbit coupling or phonons, as the bare bands' conductivity masses, averaged over each edge's carriers at 300 K", "program": "The DFT code and BoltzTraP2 26.3.1"}, "notes": ["A carrier's mass is the harmonic mean over directions.", "The distance to the next band is the least at one k-point, among the states within 0.1 eV of the edge.", "A density-of-states mass gives the effective density of states at 300 K, and can lie under the conductivity mass where a band isn't parabolic.", "Values are capped at 50 mₑ. A heavier mass is only rough, and the interpolation's noise can make it far too light.", "Coordinates of k are in the reciprocal axes of the conventional cell.", "The remaining notes are on the crystal's structure and ground state.", "In a crystal of molecules, the gap in r²SCAN+rVV10 was typically 35 to 45% narrower than by G₀W₀ in our tests."], "caution": "Some of these results are doubtful; see the notes after them.", "structure": {"cell": {"a": 5.846, "b": 8.529, "c": 14.434, "alpha": 88.5, "beta": 84.79, "gamma": 70.54}, "sites": [["C", "2i", 0.0078, 0.3944, 0.173], ["C", "2i", 0.0651, 0.6864, 0.9777], ["C", "2i", 0.0493, 0.2422, 0.3708], ["C", "2i", 0.0936, 0.5138, 0.7348], ["C", "2i", 0.0593, 0.3994, 0.3444], ["C", "2i", 0.1119, 0.3313, 0.7482], ["C", "2i", 0.1595, -0.0025, 0.7841], ["C", "2i", 0.0662, 0.8786, 0.2003], ["C", "2i", 0.09, 0.7132, 0.2184], ["C", "2i", 0.1519, 0.6041, 0.8935], ["C", "2i", 0.1739, 0.1564, 0.4439], ["C", "2i", 0.1827, 0.23, 0.0026], ["C", "2i", 0.197, 0.4685, 0.3925], ["C", "2i", 0.2564, 0.3134, 0.1524], ["C", "2i", 0.3359, 0.206, 0.7318], ["C", "2i", 0.3595, 0.0404, 0.7489], ["C", "2i", 0.3106, 0.2259, 0.4927], ["C", "2i", 0.3246, 0.381, 0.466], ["C", "2i", 0.3434, 0.2311, 0.0677], ["H", "2i", 0.0613, 0.811, 0.6657], ["H", "2i", 0.1787, 0.8692, 0.8005], ["H", "2i", 0.1912, 0.6839, 0.0287], ["H", "2i", 0.1644, 0.0348, 0.463], ["H", "2i", 0.2012, 0.5922, 0.3764], ["H", "2i", 0.2495, 0.166, 0.9365], ["H", "2i", 0.2231, 0.9109, 0.1723], ["H", "2i", 0.2667, 0.6179, 0.205], ["H", "2i", 0.345, 0.5391, 0.8787], ["H", "2i", 0.3887, 0.4831, 0.652], ["H", "2i", 0.3833, 0.3138, 0.2027], ["H", "2i", 0.4059, 0.1625, 0.5509], ["H", "2i", 0.4953, 0.2377, 0.707], ["H", "2i", 0.5363, 0.9456, 0.736], ["H", "2i", 0.4628, 0.8331, 0.9468], ["O", "2i", 0.3303, 0.5265, 0.715], ["N", "2i", 0.4633, 0.4447, 0.5194]], "relaxed_in": "r²SCAN+rVV10", "starting_structure": "a measured one from the Crystallography Open Database"}, "values": {"electron_mass_mₑ": 14, "electron_masses_by_direction_mₑ": {"at 6° from a": 5.3, "at 6° from the normal to the ac plane": 36, "normal to the ab plane": "over 50"}, "electron_density_of_states_mass_mₑ": 8.0, "effective_density_of_conduction_states_at_300_K_per_cm3": 5.7e+20, "conduction_bottom_at": "zone-boundary point k = (0, 0, 0.5)", "distance_to_the_next_conduction_band_eV": 1.93, "hole_mass_mₑ": 9.0, "hole_masses_by_direction_mₑ": {"at 14° from the normal to the ac plane": 5.2, "at 13° from [111]": 8.4, "at 32° from [11−1]": 44}, "hole_density_of_states_mass_mₑ": 8.0, "effective_density_of_valence_states_at_300_K_per_cm3": 5.6e+20, "valence_top_at": "near k = (0.14, −0.42, 0.28)", "distance_to_the_next_valence_band_eV": 0.0}, "ground_state": {"method": "r²SCAN+rVV10", "program": "dft", "energy_above_hull_meV_per_atom": 205, "magnetic_order": "none"}, "notes_on_the_results": {"notes": ["Electrons, whose edge lies at the zone-boundary point k = (0, 0, 0.5): 5.35 mₑ at 6° from a, 36.1 at 6° from the normal to the ac plane and 470 normal to the ab plane, with a harmonic mean of 13.8. Their density-of-states mass, with all bands and valleys, is 8.02 mₑ. At the edge's own wavevector, the next band lies 1.97 eV higher. Among the states within 0.1 eV of the edge, that vertical distance falls to about 1.93 eV.", "HSE06 puts the valence top at zone-boundary point k = (0, 0.5, −0.5), so the holes' masses may differ from these."], "on_the_method": {"known_error": "We have no test on crystals of molecules or on bands as narrow as its electrons' and holes', whose masses depend strongly on the functional, and whose real carriers often hop as small polarons."}}, "run_times": {"this_property": ["r²SCAN+rVV10 single point with band energies, 6 runs (72 atoms, 16 k-points): from 12 s (bands at 1 k-point) to 88 s (bands at 320 k-points) on 16 vCPUs (Intel Xeon), summing to 5.0 min.", "BoltzTraP2, band interpolation and Boltzmann transport (72 atoms, 7 bands, 272 irreducible k-points): 4 s on 4 vCPUs (Intel Xeon).", "Together these used 81 vCPU-minutes."]}}